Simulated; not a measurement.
{"formula": "NaTaSiO5", "space_group": "C2/c", "property": "effective masses", "method": {"name": "r²SCAN without spin–orbit coupling or phonons, as the bare bands' conductivity masses, averaged over each edge's carriers at 300 K", "program": "The DFT code and BoltzTraP2 26.3.1", "known_error": "We have no test on bands as narrow as its holes', whose masses depend strongly on the functional, and whose real carriers often hop as small polarons, while in our tests the electrons' masses of 12 semiconductors were 8% off HSE06's."}, "notes": ["A carrier's mass is the harmonic mean over directions.", "The distance to the next band is the least at one k-point, among the states within 0.1 eV of the edge.", "Spin–orbit coupling on its heavy atoms can change the masses markedly.", "Coordinates of k are in the reciprocal axes of the conventional cell.", "The remaining notes are on the crystal's structure and ground state.", "In a wide-gap oxide of Ti, V, Nb, Ta, Mo or W, the gap in r²SCAN is typically 0 to 15% below the measured edge of absorption, by our tests."], "values": {"electron_mass_mₑ": 1.4, "electron_masses_by_direction_mₑ": {"at 2° from c": 0.53, "along b": 6.2, "at 2° from the normal to the bc plane": 10}, "electron_density_of_states_mass_mₑ": 2.8, "effective_density_of_conduction_states_at_300_K_per_cm3": 1.2e+20, "conduction_bottom_at": "Γ", "distance_to_the_next_conduction_band_eV": 0.2, "hole_mass_mₑ": 4.7, "hole_masses_by_direction_mₑ": {"normal to the bc plane": 3.5, "along b": 5.5, "along c": 6.0}, "hole_density_of_states_mass_mₑ": 11, "effective_density_of_valence_states_at_300_K_per_cm3": 9.4e+20, "valence_top_at": "near k = (0.36, 0.25, −0.14)", "distance_to_the_next_valence_band_eV": 0.0}, "structure": {"cell": {"a": 6.796, "b": 8.653, "c": 7.348, "beta": 115.52}, "sites": [["Na", "4e", 0, 0.3303, 0.25], ["Ta", "4a", 0, 0, 0], ["Si", "4e", 0, 0.6795, 0.25], ["O", "4e", 0, 0.0715, 0.25], ["O", "8f", 0.0891, 0.2114, 0.6197], ["O", "8f", 0.1908, 0.4356, 0.8994]], "relaxed_in": "r²SCAN", "starting_structure": "a calculated one from the Open Quantum Materials Database"}, "ground_state": {"method": "r²SCAN", "program": "dft", "energy_above_hull_meV_per_atom": 0, "magnetic_order": "none"}, "run_times": {"this_property": ["r²SCAN single point with band energies, 5 runs (16 atoms, 48 k-points): from 5 s (bands at 86 k-points) to 12 s (bands at 320 k-points) on 16 vCPUs (AMD EPYC), summing to 42 s.", "r²SCAN single point with band energies (16 atoms, 48 k-points, bands at 1 k-point): 6 s on 4 vCPUs (Intel Xeon).", "BoltzTraP2, band interpolation and Boltzmann transport (16 atoms, 7 bands, 595 irreducible k-points): 9 s on 4 vCPUs (Intel Xeon).", "Together these used 12 vCPU-minutes."]}}